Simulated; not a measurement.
{"what": "the N 1s XPS line, atom by atom", "series": ["the N 1s line in this stack, by the atom's bonds and depth, with typical atoms of the commonest and the most unlike bondings", "the core lines of Al₀.₂₅Ga₀.₇₅N on GaN(0001) and of stacks of the same bonding, by the barrier's share of Al", "the N 1s line of a film, from that of the GaN beside it, by the film", "the N 1s line of N in each bonding at an interface, from that of the GaN there, by the stack"], "stack": "Al₀.₅Ga₀.₅N on GaN(0001)", "model": "The clean cell has 320 atoms and is 12.7 × 11.0 Å in the plane. It repeats 13 Å of GaN and 13 Å of Al₀.₅Ga₀.₅N, with no vacuum. The cell is a coherent (0001) superlattice of 13 Å of GaN and 13 Å of Al₀.₅Ga₀.₅N, with GaN's r²SCAN lattice constant in the plane (a = 3.184 Å). The Al₀.₅Ga₀.₅N is stretched by 1.3%. An alloy is ordered, so that each site's four neighbours have their sublattice's mean composition, and its band edges differ somewhat from a random one's. The stack has no carriers to screen its interfaces' polarisation charges, so each layer has a field, and there is no electron gas. It was built from the ideal lattices, and r²SCAN relaxed its atoms and its period.", "method": "XPS binding energies by ΔSCF in VASP 6.6.1, with plane waves to 420 eV and PAW potentials, in the screened hybrid HSE06, the meta-GGA r²SCAN and the GGA PBEsol, each self-consistent. A binding energy is the total energy with one core electron taken from one atom, less the ground state's, with the atoms held. The valence electrons relax about the hole. The hole is spherical and has no spin, and the other core electrons are frozen, so there are no multiplets, spin–orbit splittings, satellites or widths. The structures were relaxed beforehand in our DFT code's HSE06. The runs have the one k-point (¼, ¼, ¼). The electron leaves the cell, and the hole's periodic images are removed by this study's own solution of Komsa and Pasquarello's model, with the layers' calculated optical permittivities. That leaves a lone hole at its nearest interface, with the thick layer on each side going on for ever, and with any layer of under 8.5 Å between them as it is. No layer has free carriers. The PAW files are Al_GW, Ga_d and N. VASP's warning from BRMIX comes once, as a charged cell's run starts from neutral atoms' densities, and is harmless there. Where mixing didn't settle, a run went on by direct minimisation, and any error from FEXCP is that first try's.", "known_errors": "Against measurements, this study's HSE06 values (r²SCAN's at metals) were off on average by 0.32 eV (28.4%) in 55 shifts of atoms at interfaces or defects (with the right sign in 50 of the 51 of 0.3 eV or more), 0.33 eV (12.1%) in 16 shifts between layers (with the right sign in 16 of the 16 of 0.3 eV or more) and 0.42 eV (42% of a typical shift of 1 eV) in 38 lines counted from another element's or from a metal's Fermi level. Our marks are 25% with nine right signs in ten for each of the first two groups, and 0.5 eV for the third. By those, the first misses. Without GeO₂'s values, whose miss led us to change Ge's PAW file, the first group was 0.29 eV (26.6%) off, and the first misses. 49 more measured values have no calculated one. A measured peak's assignment to a bonding is itself often inferred, and some were measured on another shell, as Ga's and Ge's 3d. As a test of the frozen core, HSE06's shifts between gas molecules were set against all-electron ΔSCF in PySCF: N 1s was, on average over 5 shifts, 0.07 eV (2%) off. In r²SCAN, a cell of twice the area moved six shifts in three clean stacks by up to 0.04 eV (4% of a shift of 1 eV), and a 4 × 4 mesh of k-points by up to 0.01. A shift between two layers includes this model's interface dipole. Its error can only be judged from the band offsets, which have the functional's own error too.", "conventions": "A shift is positive where the binding energy is higher, and counts from a layer's mean line in the clean stack: N 1s from that of the GaN. A mean line is that of the layer's regular inner atoms, with their mean initial state and the mean screening of up to three of them. A shift's initial-state part is that of the core's Kohn–Sham level in the ground state, and its final-state part is the rest, which comes from how the hole is screened. Each binding energy is calculated as a difference from the same line in a gas, and put on an absolute scale by the measured N 1s at 405.56 eV in NH₃ (as given in Huang, J. Chem. Theory Comput., 20, 7990, 2024). A shift uses no measured value. The valence edge of GaN is its bulk's, at the layer's middle in the clean stack, in each functional's own bands, and a crystal's includes spin–orbit coupling. Its distance from this cell's last filled level is our DFT code's, with r²SCAN's for PBEsol. A measurement from the Fermi level is higher by that level's height over the edge. An IAO charge is an atom's charge in our DFT code's intrinsic atomic orbitals, in HSE06, without the hole. Atoms keep their numbers in the clean stack. A depth counts from the plane that divides two layers, which an interface's own atoms can lie on either side of. Interface 1 is the Ga face, (0001), of GaN under Al₀.₅Ga₀.₅N. Interface 2 is the N face, (000-1), of GaN against Al₀.₅Ga₀.₅N.", "mean_lines": [{"line": "N 1s", "layer": "GaN", "inner_atoms": 48, "of_which_a_hole_counts_in_the_mean": 1, "shift_eV": "the zero", "N 1s binding energy from the valence edge of GaN, eV": {"HSE06": 395.25, "r²SCAN": 395.7, "PBEsol": 396.17}, "standard_deviation_of_their_initial_state_shifts_in_PBEsol_eV": 0.04, "slope_of_the_layer's_initial_state_shifts_along_z_in_PBEsol_eV_per_nm": 0.18, "part of the line that is screening by the other layers, in the continuum model, eV": 0.01}, {"line": "N 1s", "layer": "Al₀.₅Ga₀.₅N", "inner_atoms": 48, "of_which_a_hole_counts_in_the_mean": 1, "shift_eV": {"HSE06": -0.11, "r²SCAN": -0.08, "PBEsol": -0.13}, "N 1s binding energy from the valence edge of GaN, eV": {"HSE06": 395.14, "r²SCAN": 395.62, "PBEsol": 396.04}, "standard_deviation_of_their_initial_state_shifts_in_PBEsol_eV": 0.05, "slope_of_the_layer's_initial_state_shifts_along_z_in_PBEsol_eV_per_nm": -0.2, "part of the line that is screening by the other layers, in the continuum model, eV": -0.01}], "atoms_with_a_hole": [{"atom": "N166", "place": "1.0 Å into the Al₀.₅Ga₀.₅N from interface 1", "bonds_angstrom": {"Al178": 1.9, "Ga186": 1.955, "Ga192": 1.955, "Ga150": 1.955}, "iao_charge": -0.91, "N 1s shift, eV": {"HSE06": 0.04, "r²SCAN": 0.04, "PBEsol": 0.02}, "parts_of_PBEsol's_shift_eV": {"initial_state": -0.11, "final_state": 0.13}}, {"atom": "N172", "place": "1.0 Å into the Al₀.₅Ga₀.₅N from interface 1", "bonds_angstrom": {"Al180": 1.912, "Al184": 1.912, "Ga191": 1.968, "Ga156": 1.968}, "iao_charge": -0.96, "N 1s shift, eV": {"HSE06": 0.04, "r²SCAN": 0.04, "PBEsol": -0.01}, "parts_of_PBEsol's_shift_eV": {"initial_state": -0.24, "final_state": 0.23}}, {"atom": "N234", "place": "6.1 Å into the Al₀.₅Ga₀.₅N from interface 1", "bonds_angstrom": {"Al242": 1.91, "Al246": 1.91, "Ga218": 1.96, "Ga253": 1.968}, "iao_charge": -0.96, "N 1s shift, eV": {"HSE06": -0.07, "r²SCAN": -0.05, "PBEsol": -0.09}, "parts_of_PBEsol's_shift_eV": {"initial_state": -0.35, "final_state": 0.26}}, {"atom": "N1", "place": "0.9 Å into the GaN from interface 2", "bonds_angstrom": {"Al305": 1.899, "Ga21": 1.948, "Ga29": 1.949, "Ga25": 1.949}, "iao_charge": -0.91, "N 1s shift, eV": {"HSE06": -0.18, "r²SCAN": -0.16, "PBEsol": -0.18}, "parts_of_PBEsol's_shift_eV": {"initial_state": -0.31, "final_state": 0.13}}, {"atom": "N15", "place": "1.0 Å into the GaN from interface 2", "bonds_angstrom": {"Ga21": 1.942, "Ga19": 1.942, "Ga28": 1.944, "Ga319": 1.952}, "iao_charge": -0.86, "N 1s shift, eV": {"HSE06": -0.11, "r²SCAN": -0.09, "PBEsol": -0.09}, "parts_of_PBEsol's_shift_eV": {"initial_state": -0.11, "final_state": 0.02}}, {"atom": "N74", "place": "6.1 Å into the GaN from interface 2", "bonds_angstrom": {"Ga93": 1.944, "Ga82": 1.944, "Ga86": 1.944, "Ga58": 1.96}, "iao_charge": -0.85, "N 1s shift, eV": {"HSE06": 0.0, "r²SCAN": 0.0, "PBEsol": 0.0}, "parts_of_PBEsol's_shift_eV": {"initial_state": 0.0, "final_state": 0.0}}], "agreement_of_the_functionals_on_those_shifts": {"margin": 0.1, "all methods": {"on_each_atom's_sign": {"agree": 1, "disagree": 0, "too_close_to_tell": 5}, "on_each_pair's_order": {"agree": 4, "disagree": 0, "too_close_to_tell": 11}}, "r²SCAN against HSE06": {"on_each_atom's_sign": {"agree": 1, "disagree": 0, "too_close_to_tell": 5}, "on_each_pair's_order": {"agree": 6, "disagree": 0, "too_close_to_tell": 9}, "mean_difference": 0.01, "mean_absolute_difference_as_percent_of_the_mean_size": null, "mean_absolute_difference_in_changes_between_atoms_as_percent_of_their_mean_size": 11.1}, "PBEsol against HSE06": {"on_each_atom's_sign": {"agree": 1, "disagree": 0, "too_close_to_tell": 5}, "on_each_pair's_order": {"agree": 5, "disagree": 0, "too_close_to_tell": 10}, "mean_difference": -0.0117, "mean_absolute_difference_as_percent_of_the_mean_size": null, "mean_absolute_difference_in_changes_between_atoms_as_percent_of_their_mean_size": 26.5}}, "PBEsol's initial-state shifts of all the N atoms, with no hole": [{"layer": "GaN", "bonded_to": "three Ga and one Al", "atoms": 8, "mean_eV": -0.31, "range_eV": [-0.31, -0.31]}, {"layer": "GaN", "bonded_to": "four Ga", "atoms": 72, "mean_eV": 0.01, "range_eV": [-0.11, 0.1]}, {"layer": "Al₀.₅Ga₀.₅N", "bonded_to": "two Al and two Ga", "atoms": 72, "mean_eV": -0.39, "range_eV": [-0.51, -0.24]}, {"layer": "Al₀.₅Ga₀.₅N", "bonded_to": "three Ga and one Al", "atoms": 8, "mean_eV": -0.1, "range_eV": [-0.11, -0.1]}], "median minutes for one hole on 32 CPUs, with each functional starting from the last one's orbitals": {"PBEsol": 9.0, "r²SCAN": 7.2, "HSE06": 114.5}, "run_times": ["single points of the ground state in VASP, in PBEsol, then r²SCAN, then HSE06 (320 atoms): 10,217 s on 32 vCPUs (AMD EPYC).", "single points with a core hole in VASP, in PBEsol, then r²SCAN, then HSE06, 6 runs (320 atoms): 5,809 to 8,745 s each on 32 vCPUs (AMD EPYC, Intel Xeon)."]}